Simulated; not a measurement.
{"material": "Al0.75Sc0.25N with Zr on 6.25% of the cation sites and compensating vacancies on 2.08% of the cation sites, as a (0001) film at 0% biaxial strain", "wanted": "its permittivity, stiffness and piezoelectric constants", "series": ["Al0.75Sc0.25N with 3 X on cation sites and 1 cation vacancy, in a cell of 48 formula units, as a film at 0% strain: the element X changes", "Al0.75Sc0.25N with 3 Zr on cation sites and 1 cation vacancy, in a cell of 48 formula units, as a film: the strain changes"], "method": "Plane-wave PAW DFT in our DFT code, at 0 K, in a neutral periodic cell of 48 formula units, Al32Sc12Zr3N48, with a smooth cutoff centred at 570 eV (510 in HSE06). Structures were searched with the learned potential PET-MAD, and relaxed on the forces of r²SCAN+rVV10. The cations are in one fixed quasi-random arrangement. Vacancies and guest anions are on the lowest sites that a search of the stress-free phase found. The film is a bulk cell with no surfaces, whose plane is held at this strain from the same composition's stress-free wurtzite phase (positive is tensile). Its height is free. Values in r²SCAN, PBEsol and LDA are each relaxed again in that functional, on its own lattice. Gaps are between the last filled and the first empty level on four k-points that include Γ, after a search for lower electronic states, and HSE06's are on the r²SCAN+rVV10 structures. Optical permittivities and Born charges are by perturbation theory, on k-points that our DFT code refines. The ions' harmonic response, the stiffness and the Berry phases are by finite differences on the k-point (¼, ¼, ¼).", "definitions": "Permittivities are relative and at fixed strain, stiffnesses are at fixed field, and piezoelectric constants are the proper ones. All are those of one domain, with no part from moving walls, hopping defects or a change of phase. Axis 3 is c, from a cation to the anion that it bonds along c, and the tensors are averaged about it. d33f = e33/C33 and e31f = e31 − e33·C13/C33 are a clamped film's, kt² = e33²/(e33² + ε₀·ε33·C33), and the sound speed is the longitudinal one at open circuit. Stiffnesses are the slopes of the stress in the strained state, and C13 is that of σ3. The effective polar frequency is that at which one vibration with all the Born charges' strength would give the ions' part of the permittivity. The shifts are means along axis 3, for a field or a strain along it, and linearity is tested only there. Coordinations are Hoppe's effective ones.", "known_errors": ["Mean errors of r²SCAN+rVV10 against measurements at room temperature, with marks that were set beforehand: undoped wurtzites' stiffness, 5% on 15 values (mark 10%); undoped wurtzites' piezoelectric constants, 17% on 6 values (mark 20%); undoped wurtzites' static permittivity, 8% on 5 values (mark 15%); AlScN's stiffness, 5% on 14 values (mark 10%) and 8% on 6 changes with doping (mark 50%); AlScN's piezoelectric constants e, 10% on 11 values (mark 20%) and 22% on 2 changes with doping (mark 50%); AlScN's piezoelectric constants d, 13% on 7 values (mark 30%); d33 in wurtzite alloys other than AlScN, 57% on 4 values (mark 30%), which misses; their gain in d33, 37% on 6 changes with doping (mark 50%); AlN alloys' coupling, 36% on 7 values (mark 30%) and 65% on 2 changes with doping (mark 50%), which misses; AlN alloys' sound speed, 6% on 5 values (mark 7%) and 20% on 3 changes with doping (mark 50%); AlN alloys' static permittivity, 19% on 8 values (mark 20%); wurtzites' optical permittivity, 12% on 11 values (mark 10%) and 37% on 5 changes with doping (mark 50%), which misses.", "For AlN and its alloys alone, the sizes were off by these amounts: static permittivity −35 to +15% (9 values); constants e −13 to +24% (14 values); constants d −22 to +28% (9 values); coupling −4 to +94% (7 values); stiffness −16 to +14% (19 values); optical permittivity −6 to −3% (3 values).", "Most alloys' measured values are films' or resonators', and laboratories differ by up to about half, so that error may not all be the method's. Strained films, GaN's piezoelectric constants and hosts other than AlN, GaN and ZnO weren't checked against measurements.", "Against denser k-meshes, in three alloys, the semilocal permittivities, stiffnesses and e33 moved by 0.2% at most, and the shears' e by under 2%.", "In 8 polar cells VASP, along our DFT code's patterns of shifts, differed on average by 12.6% in the ions' part of ε33, 1.2% in e33 and 0.3% in C33.", "In 12 nitride alloys, the standard deviation between two or three quasi-random arrangements was 0 to 8% in e33, 1 to 12% in d33f and 0 to 5% in ε33."], "phases": {"wurtzite": {"static_permittivity_33": {"r²SCAN+rVV10": 15.1, "r²SCAN": 15.19, "PBEsol": 16.32, "LDA": 15.95}, "static_permittivity_11": {"r²SCAN+rVV10": 9.64, "r²SCAN": 9.68, "PBEsol": 10.22, "LDA": 10.03}, "optical_permittivity_33": {"r²SCAN+rVV10": 5.32, "r²SCAN": 5.3, "PBEsol": 5.86, "LDA": 5.81}, "optical_permittivity_11": {"r²SCAN+rVV10": 5.04, "r²SCAN": 5.02, "PBEsol": 5.49, "LDA": 5.44}, "e33_C_per_m2": {"r²SCAN+rVV10": 2.69, "r²SCAN": 2.65, "PBEsol": 2.91, "LDA": 3.01}, "e31_C_per_m2": {"r²SCAN+rVV10": -0.67, "r²SCAN": -0.64, "PBEsol": -0.71, "LDA": -0.75}, "e15_C_per_m2": {"r²SCAN+rVV10": -0.22, "r²SCAN": -0.2, "PBEsol": -0.22, "LDA": -0.24}, "d33f_pm_per_V": {"r²SCAN+rVV10": 12.25, "r²SCAN": 12.07, "PBEsol": 15.08, "LDA": 14.99}, "e31f_C_per_m2": {"r²SCAN+rVV10": -2.22, "r²SCAN": -2.13, "PBEsol": -2.6, "LDA": -2.76}, "thickness_coupling_kt2_percent": {"r²SCAN+rVV10": 19.8, "r²SCAN": 19.2, "PBEsol": 23.3, "LDA": 24.2}, "C33_GPa": {"r²SCAN+rVV10": 220, "r²SCAN": 219, "PBEsol": 193, "LDA": 201}, "C11_GPa": {"r²SCAN+rVV10": 303, "r²SCAN": 302, "PBEsol": 286, "LDA": 300}, "C12_GPa": {"r²SCAN+rVV10": 154, "r²SCAN": 150, "PBEsol": 150, "LDA": 161}, "C13_GPa": {"r²SCAN+rVV10": 127, "r²SCAN": 124, "PBEsol": 126, "LDA": 134}, "C44_GPa": {"r²SCAN+rVV10": 106, "r²SCAN": 106, "PBEsol": 100, "LDA": 104}, "sound_speed_along_c_km_per_s": {"r²SCAN+rVV10": 8.79, "r²SCAN": 8.77, "PBEsol": 8.42, "LDA": 8.53}, "gap_eV": {"r²SCAN+rVV10": 2.78, "r²SCAN": 2.79, "PBEsol": 2.4, "LDA": 2.37, "HSE06": 3.59}, "lattice_constants_A": {"r²SCAN+rVV10": [3.276, 4.933], "r²SCAN": [3.279, 4.949], "PBEsol": [3.284, 4.908], "LDA": [3.26, 4.857]}, "what_explains_them_in_r²SCAN+rVV10": {"c_over_a": 1.506, "mean_u": 0.4037, "least_and_most_buckling_of_a_column_A": [0.06, 0.59], "volume_per_cation_site_A3": 22.92, "density_g_per_cm3": 3.545, "by_element": {"Al": {"coordination": 4.0, "bond_A": 1.902, "bader_charge_e": 2.5, "born_charge_11_33_e": [2.65, 2.76], "shift_against_N_pm_per_MV_per_cm": 0.3, "shift_against_N_pm_per_percent_of_strain": 1.16}, "Sc": {"coordination": 4.0, "bond_A": 2.086, "bader_charge_e": 1.89, "born_charge_11_33_e": [3.01, 3.37], "shift_against_N_pm_per_MV_per_cm": 0.57, "shift_against_N_pm_per_percent_of_strain": 2.3}, "Zr": {"coordination": 4.5, "bond_A": 2.104, "bader_charge_e": 2.32, "born_charge_11_33_e": [3.87, 4.64], "shift_against_N_pm_per_MV_per_cm": 0.62, "shift_against_N_pm_per_percent_of_strain": 1.53}, "N": {"coordination": 3.7, "bond_A": 1.943, "bader_charge_e": -2.28, "born_charge_11_33_e": [-2.76, -2.97]}}, "mean_stress_in_the_plane_GPa": 0.0, "vacancies'_and_guest_anions'_sites": [{"what": "cation vacancy", "bonded_sites": ["N", "N", "N", "N"], "nearest_dopant_A": 3.1}], "effective_polar_frequency_11_33_per_cm": [607, 447], "ions'_part_of_the_permittivity_33": {"linear": 9.77, "between fields of ±1 MV/cm": 9.75}, "with_the_ions_clamped": {"e33_C_per_m2": -0.43, "C33_GPa": 375}, "ions'_part_of_e33_C_per_m2": {"linear": 3.12, "between strains of ±0.5%": 3.13}}}}, "changes": {"from": "Al0.75Sc0.25N with Zr on 6.25% of the cation sites and compensating vacancies on 2.08% of the cation sites, stress-free", "the wurtzite phase's static permittivity along c": {"r²SCAN+rVV10": 0.0, "r²SCAN": 0.0, "PBEsol": 0.0, "LDA": 0.01, "methods_agree_on_the_sign": "too close to tell"}, "the wurtzite phase's e33, in C/m²": {"r²SCAN+rVV10": 0.0, "r²SCAN": 0.0, "PBEsol": 0.0, "LDA": 0.01, "methods_agree_on_the_sign": "too close to tell"}, "the wurtzite phase's d33 with its plane clamped, in pm/V": {"r²SCAN+rVV10": 0.0, "r²SCAN": 0.01, "PBEsol": 0.01, "LDA": 0.03, "methods_agree_on_the_sign": "too close to tell"}, "the wurtzite phase's thickness coupling kt², in %": {"r²SCAN+rVV10": 0.0, "r²SCAN": 0.0, "PBEsol": 0.0, "LDA": 0.1, "methods_agree_on_the_sign": "too close to tell"}, "the wurtzite phase's C33, in GPa": {"r²SCAN+rVV10": 0, "r²SCAN": 0, "PBEsol": 0, "LDA": 0, "methods_agree_on_the_sign": "too close to tell"}}, "r²SCAN+rVV10_structure_of_the_wurtzite_phase": {"cell_A": [[9.827, 0.0, 0.0], [0.0, 11.347, 0.0], [0.0, 0.0, 9.866]], "fractional_positions": {"Al": "0.9996 0.0042 0.0049; 0.1610 0.2508 0.0031; 0.0001 0.1624 0.2535; 0.1644 0.4057 0.2498; 0.9965 0.9996 0.5049; 0.1524 0.2531 0.5029; 0.9970 0.1628 0.7567; 0.1647 0.4176 0.7562; 0.0006 0.4909 0.0002; 0.1576 0.9228 0.2580; 0.0069 0.4985 0.5041; 0.1598 0.7545 0.5144; 0.9922 0.6689 0.7558; 0.1606 0.9222 0.7522; 0.3298 0.1719 0.2662; 0.5020 0.4065 0.2694; 0.5075 0.2417 0.5000; 0.3320 0.4953 0.0086; 0.4999 0.7567 0.0022; 0.5067 0.9235 0.2610; 0.5119 0.7576 0.5057; 0.5009 0.9158 0.7492; 0.8394 0.2444 0.0060; 0.6670 0.1606 0.2569; 0.6734 0.9975 0.5083; 0.8380 0.2333 0.5033; 0.6728 0.1572 0.7527; 0.8353 0.7582 0.0004; 0.8335 0.9253 0.2591; 0.8309 0.7552 0.5072; 0.6742 0.6827 0.7519; 0.8422 0.9178 0.7512", "Sc": "0.1624 0.7523 0.9788; 0.3281 0.0042 0.0064; 0.4986 0.2519 0.9968; 0.3295 0.9932 0.4861; 0.3259 0.1677 0.7314; 0.5065 0.4183 0.7096; 0.3357 0.6743 0.2432; 0.3288 0.4986 0.4807; 0.3382 0.6666 0.7398; 0.6721 0.9953 0.9925; 0.8259 0.4079 0.2723; 0.6634 0.6700 0.2537", "Zr": "0.0001 0.6687 0.2448; 0.8384 0.4122 0.7127; 0.6688 0.5035 0.9755", "N": "0.9984 0.0023 0.1977; 0.1644 0.2444 0.1979; 0.0017 0.1585 0.4447; 0.1508 0.4089 0.4379; 0.0015 0.0030 0.6963; 0.1403 0.2605 0.6946; 0.0005 0.1658 0.9500; 0.1665 0.4168 0.9509; 0.0059 0.4905 0.1931; 0.1637 0.7670 0.1910; 0.0005 0.6654 0.4564; 0.1440 0.9080 0.4475; 0.0150 0.5125 0.6975; 0.1510 0.7575 0.7136; 0.9810 0.6544 0.9529; 0.1543 0.9282 0.9422; 0.3303 0.0043 0.2292; 0.4995 0.2427 0.2135; 0.3254 0.1774 0.4631; 0.4974 0.4001 0.4607; 0.3307 0.9855 0.6999; 0.5175 0.2359 0.6946; 0.3183 0.1751 0.9430; 0.4868 0.4229 0.9371; 0.3330 0.4852 0.2092; 0.4990 0.7709 0.1920; 0.3326 0.6894 0.4635; 0.5170 0.9181 0.4510; 0.3182 0.4933 0.6905; 0.5156 0.7577 0.6971; 0.3453 0.6590 0.9623; 0.4935 0.9111 0.9396; 0.6683 0.0009 0.2044; 0.8329 0.2350 0.1999; 0.6715 0.1588 0.4491; 0.8558 0.3987 0.4838; 0.6714 0.9941 0.7056; 0.8331 0.2257 0.6941; 0.6803 0.1709 0.9432; 0.8492 0.4022 0.9449; 0.6532 0.4894 0.1940; 0.8365 0.7680 0.1921; 0.6718 0.6893 0.4511; 0.8365 0.9197 0.4520; 0.6779 0.5190 0.7456; 0.8389 0.7559 0.6997; 0.6685 0.6900 0.9525; 0.8530 0.9134 0.9416"}}, "run_times": ["one phase's search with PET-MAD, and its r²SCAN+rVV10 relaxations in our DFT code, 2 runs (95 atoms): 313 to 456 s each on 8 vCPUs (AMD EPYC).", "one phase's r²SCAN+rVV10 relaxations in our DFT code as a clamped film, with starts and steps from PET-MAD (95 atoms): 230 s on 8 vCPUs (Intel Xeon).", "r²SCAN+rVV10 relaxations and responses to fields and strains, for 1 phase, in our DFT code (95 atoms): 1,672 s on 16 vCPUs (Intel Xeon).", "the phases relaxed again in r²SCAN, in our DFT code, with steps from PET-MAD (95 atoms): 100 s on 8 vCPUs (Intel Xeon).", "r²SCAN relaxations and responses to fields and strains, for 1 phase, in our DFT code (95 atoms): 2,117 s on 16 vCPUs (Intel Xeon).", "the phases relaxed again in PBEsol, in our DFT code, with steps from PET-MAD (95 atoms): 103 s on 8 vCPUs (Intel Xeon).", "PBEsol relaxations and responses to fields and strains, for 1 phase, in our DFT code (95 atoms): 835 s on 16 vCPUs (AMD EPYC 9755).", "the phases relaxed again in LDA, in our DFT code, with steps from PET-MAD (95 atoms): 100 s on 8 vCPUs (Intel Xeon).", "LDA relaxations and responses to fields and strains, for 1 phase, in our DFT code (95 atoms): 365 s on 16 vCPUs (Intel Xeon).", "HSE06 single points in our DFT code, with a search for lower electronic states (95 atoms): 334 s on 16 vCPUs (Intel Xeon)."]}